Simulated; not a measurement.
{"formula": "TiCo2Au", "space_group": "P4/mmm", "property": "magnetic ground state among collinear orders", "method": {"name": "r²SCAN", "program": "dft", "known_error": "On metals of V to Ni other than oxides and halides in our tests, it told rightly whether a magnet has a net moment or is an antiferromagnet in 82 of 96, made strong magnets' net moments 14% too large on average, and gave moments to 13 of 22 that have no magnetic order. Its competing phases and elements may have used any of our builds. Put on one zero, their energies agreed within 0.13 meV per atom in nine of ten, but about one magnetic run in fifty ended in another state."}, "notes": ["The moments are spins alone, and a site's is that within a sphere whose radius is about 0.4 of its atom's shortest bond.", "The values with spin–orbit coupling rest on a further run, with no atom moved and the spins started along c. All the others leave it out.", "Moments that are too large can reverse the polarisation's sign, as they do in iron.", "r²SCAN puts the magnetic metals Cr, Fe and Co too low in energy beside many of their compounds, so one that has been made can seem unstable, most of all where that element is among its competing phases.", "In our tests r²SCAN made most magnetic metals' net moments too large, a few by over half. A weak moment can be several times too large, and even a large one may not be real."], "caution": "Some of these results are doubtful; see the notes after them.", "values": {"magnetic_order": "ferrimagnetic", "kind_of_order_is_decided_in_this_method": true, "net_moment_μB_per_formula_unit": 1.02, "magnetisation_T": 0.23, "site_moments_μB": {"Ti": -0.71, "Co": 1.12}, "spin_polarisation_at_fermi_level_percent": -33, "with_spin_orbit": {"sizes_of_spin_moments_μB": {"Ti": 0.7, "Co": 1.12}, "net_spin_moment_μB_per_formula_unit": 1.04}, "without_it_on_the_same_k_points": {"sizes_of_spin_moments_μB": {"Ti": 0.71, "Co": 1.12}, "net_spin_moment_μB_per_formula_unit": 1.03}, "list_of_orders": [{"order": "the ground state's order (spins opposed in all of the Co–Ti pairs at 2.63 Å, none of the Co–Co pairs at 2.71 Å and none at 3.60 Å)", "energy_meV_per_magnetic_atom": 0}, {"order": "spins opposed in none of the Co–Co pairs at 2.71 Å and all at 3.60 Å (no moment on Ti and 1.4 μB on Co)", "energy_meV_per_magnetic_atom": 32}, {"order": "spins opposed in half of the Co–Co pairs at 2.71 Å and none at 3.60 Å (no moment on Ti and 1.4 μB on Co)", "energy_meV_per_magnetic_atom": 43}]}, "structure": {"cell": {"a": 3.831, "c": 3.589}, "sites": [["Ti", "1a", 0, 0, 0], ["Co", "2e", 0, 0.5, 0.5], ["Au", "1c", 0.5, 0.5, 0]], "relaxed_in": "r²SCAN", "starting_structure": "a calculated one from the Alexandria database"}, "ground_state": {"method": "r²SCAN", "program": "dft", "energy_above_hull_meV_per_atom": 114}, "notes_on_the_results": {"notes": ["By their coarse meshes of k-points, the list's energies can be several meV off.", "The polarisation is averaged over about 0.1 eV, and is negative since it favours the minority spin.", "Spins are opposed in all of the Co–Ti pairs at 2.62 Å and in none of the Co–Co pairs at 2.71 Å.", "This is the lowest state found from eight collinear starts. The list's distances and energies, per Ti or Co atom, are from rougher runs with fewer k-points, on the structure relaxed from parallel spins. Some spins of a parallel start turned over by themselves, so there is no relaxed parallel state to compare with. The list leaves out further states, from +55 up."]}}